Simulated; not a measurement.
{"formula": "KNa3Tl2I6", "space_group": "C2/m", "property": "relaxed structure and formation energy", "method": {"name": "r²SCAN+rVV10", "program": "our DFT code"}, "notes": ["A learned potential took the relaxation's first steps, and DFT finished it. No distortion of lower symmetry was looked for, except any that an order of spins or orbitals brings, so the crystal may be unstable against one.", "The values with spin–orbit coupling rest on a further run, with no atom moved. All the others leave it out. In our tests on six compounds, our DFT code and VASP differed by 0.01 eV per atom on average in the coupling's effect on the formation energy.", "The hull is built from a list of measured and predicted phases of these elements, in the same method. Most of those were relaxed by a learned potential and then loosely by DFT, which in a few left the potential's cell as it was.", "Without spin–orbit coupling, which lowers free atoms of Tl, Pb, Bi and Po, the cohesive energy is too high.", "A label such as Na1 counts that element's sites, in the structure's order.", "The formation energy is relative to bcc K, bcc Na, hcp Tl and solid I₂.", "Our list of phases has no other structure of this formula, so none was compared.", "Without spin–orbit coupling, the gap in r²SCAN+rVV10 of a halide of Tl or Pb is typically about 10% too narrow.", "With spin–orbit coupling a gap in r²SCAN+rVV10 is usually too narrow, so it needn't be nearer the real one than the gap without."], "structure": {"cell": {"a": 20.79, "b": 4.676, "c": 9.572, "beta": 105.22}, "sites": [["K", "2a", 0, 0, 0], ["Na", "2c", 0, 0, 0.5], ["Na", "4i", 0.3333, 0, 0.164], ["Tl", "4i", 0.332, 0, 0.6622], ["I", "4i", 0.16, 0, 0.6011], ["I", "4i", 0.1725, 0, 0.0714], ["I", "4i", 0.4951, 0, 0.2639]], "relaxed_in": "r²SCAN+rVV10", "before_relaxation": {"source": "a calculated one from the Alexandria database", "space_group": "C2/m", "cell": {"a": 21.149, "b": 4.794, "c": 9.721, "beta": 104.53}, "sites": [["K", "2a", 0, 0, 0], ["Na", "2c", 0, 0, 0.5], ["Na", "4i", 0.3332, 0, 0.1669], ["Tl", "4i", 0.3327, 0, 0.6659], ["I", "4i", 0.1607, 0, 0.5978], ["I", "4i", 0.1725, 0, 0.0695], ["I", "4i", 0.4948, 0, 0.2642]]}}, "values": {"formation_energy_eV_per_atom": -1.245, "energy_above_hull_meV_per_atom": 15, "cohesive_energy_eV_per_atom": 2.72, "band_gap_eV": 3.28, "gap_is_direct": false, "least_direct_gap_eV": 3.42, "density_g_per_cm3": 4.73, "volume_Å3_per_atom": 37.41, "magnetic_order": "none", "formation_energy_with_spin_orbit_eV_per_atom": -1.207, "band_gap_with_spin_orbit_eV": 2.97, "least_direct_gap_with_spin_orbit_eV": 3.07, "dimensions_of_bonding": 3, "is_polar": false, "nearest_neighbours_Å": {"Na–I": 3.21, "K–I": 3.46, "Tl–I": 3.47}, "neighbours": {"K": "6 I (4 at 3.46 and 2 at 3.47 Å) [KI₆ octahedron, angles 85 to 95°]", "Na1 and Na2": "6 I at 3.21 to 3.25 Å [NaI₆ octahedron, angles 87 to 93°]", "Tl": "6 I (3 at 3.47 and 3 at 3.48 Å) [TlI₆ octahedron, angles 84 to 97°]", "I1": "3 Na (1 at 3.21 and 2 at 3.22 Å) and 3 Tl at 3.47 Å", "I2": "3 Na at 3.23 Å, 1 K at 3.47 Å and 2 Tl at 3.48 Å", "I3": "3 Na (2 at 3.23 and 1 at 3.25 Å), 2 K at 3.46 Å and 1 Tl at 3.48 Å"}, "lowest_mixture_of_other_formulas": [{"formula": "NaI", "space_group": "Fm-3m", "share_of_atoms": 0.5, "formation_energy_eV_per_atom": -1.472, "structure_is_from": "the Materials Project"}, {"formula": "TlI", "space_group": "Cmcm", "share_of_atoms": 0.333, "formation_energy_eV_per_atom": -0.724, "structure_is_from": "the Materials Project"}, {"formula": "KI", "space_group": "Fm-3m", "share_of_atoms": 0.167, "formation_energy_eV_per_atom": -1.693, "structure_is_from": "the Materials Project"}], "energy_above_that_mixture_meV_per_atom": 15}, "notes_on_the_results": {"notes": ["Through its 6 I, Na1 shares edges with 6 Na and 4 Tl, and corners with 2 Tl. Through its 6 I, Na2 shares edges with 6 Na and 4 Tl, and corners with 5 Tl. Through its 6 I, Tl shares edges with 6 Na and 4 Tl, and corners with 6 Na. That count leaves out K.", "No moments survive from a start with parallel spins.", "The band gap is indirect, from the zone-boundary point k = (1, 0, −0.5) to the zone-boundary point k = (0.5, 0.5, 0). The least direct gap lies at the zone-boundary point k = (1, 0, −0.5). Here k is in the reciprocal axes of the conventional cell."], "on_the_method": {"known_error": "On compounds with a large volume per atom in our tests, it missed measured formation enthalpies by 0.06 eV per atom and volumes by 1.7% on average. Its competing phases and elements may have used any of our builds. Put on one zero, their energies agreed within 0.13 meV per atom in nine of ten, but about one magnetic run in fifty ended in another state."}}, "run_times": {"relaxation_and_ground_state": ["The learned potential PET-MAD, first guess at the structure, which DFT may not use (12 atoms): 13 s on 4 vCPUs (AMD EPYC).", "Our DFT code, r²SCAN+rVV10 single point, 2 runs (12 atoms): 15 s (15 k-points) and 31 s (24 k-points, spin-polarised) on 4 vCPUs (Intel Xeon).", "Our DFT code, r²SCAN+rVV10 relaxation, 2 runs (12 atoms): 9 s (96 k-points, 2 steps) and 10 s (24 k-points, 6 steps) on 16 vCPUs.", "Our DFT code, r²SCAN+rVV10 single point with band energies, 2 runs (12 atoms, 24 k-points): 12 s (bands at 76 k-points) and 16 s (bands at 71 k-points) on 16 vCPUs (Intel Xeon).", "Our DFT code, r²SCAN+rVV10+SOC single point with band energies, 2 runs (12 atoms, 15 k-points): 10 s (bands at 11 k-points) and 13 s (with a search for the band edges over many further k-points) on 16 vCPUs.", "Together these used 23 vCPU-minutes."]}}